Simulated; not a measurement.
{"formula": "HfTa2Al2", "space_group": "P4/mbm", "property": "plasma frequency and Fermi velocity", "method": {"name": "r²SCAN", "program": "The DFT code and BoltzTraP2 26.3.1", "known_error": "In our tests on 28 metals, its plasma frequencies missed the measured ones by 13% in the median and were mostly too high, most of all in the magnets Fe and FeSn, at 1.7 and 2.6 times the measured."}, "notes": ["BoltzTraP2 interpolated the bands from 130 irreducible k-points. The sums over the Fermi surface are at 300 K, without spin–orbit coupling. The plasma frequency is Drude's, unscreened. All electrons are taken to have one mean free path λ, which isn't calculated. Correlations that make electrons heavier are left out."], "values": {"plasma_frequency_eV": 4.25, "rms_fermi_velocity_1e5_m_per_s": 5.07, "resistivity_times_mean_free_path_1e-16_ohm_m2": 14.2, "lowest_plasma_frequency_eV": 2.49, "highest_plasma_frequency_eV": 6.47, "resistivity_times_mean_free_path_along_best_axis_1e-16_ohm_m2": 6.26, "resistivity_times_mean_free_path_along_worst_axis_1e-16_ohm_m2": 38.4}, "structure": {"cell": {"a": 7.168, "c": 3.427}, "sites": [["Hf", "2a", 0, 0, 0], ["Ta", "4h", 0.1736, 0.6736, 0.5], ["Al", "4g", 0.3767, 0.8767, 0]], "relaxed_in": "r²SCAN", "starting_structure": "a calculated one from the Alexandria database"}, "ground_state": {"method": "r²SCAN", "program": "dft", "energy_above_hull_meV_per_atom": 76, "magnetic_order": "none"}, "notes_on_the_results": {"notes": ["The plasma frequency is 2.49 eV in the ab plane and 6.47 along c, with a root mean square of 4.25. On their own k-mesh, these sums have 0.47 states per eV and atom at the Fermi level.", "The resistivity times λ is 38.4 × 10⁻¹⁶ Ω m² in the ab plane and 6.26 along c, with a harmonic mean of 14.2."]}, "run_times": {"this_property": ["r²SCAN single point with band energies (10 atoms, 252 k-points, bands at 54 k-points): 13 s on 4 vCPUs (AMD EPYC).", "r²SCAN single point with band energies, 2 runs (10 atoms, 252 k-points): 7 s (bands at 130 k-points) and 14 s (bands at 320 k-points) on 16 vCPUs (AMD EPYC).", "BoltzTraP2, band interpolation and Boltzmann transport, 2 runs (10 atoms, 8 bands): 3 s (54 irreducible k-points) and 4 s (130 irreducible k-points) on 4 vCPUs (AMD EPYC).", "Together these used 6.9 vCPU-minutes."]}}